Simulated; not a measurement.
{"formula": "Ba10Sb4O3", "space_group": "I4/mmm", "property": "relaxed structure and formation energy", "method": {"name": "r²SCAN+rVV10", "program": "dft"}, "notes": ["The values with spin–orbit coupling rest on a further run, with no atom moved. All the others leave it out.", "The hull is built from a list of measured and predicted phases of these elements, in the same method. Most of those were relaxed by a learned potential and then loosely by DFT, which in a few left the potential's cell as it was.", "The states at the Fermi level are averaged over about 0.1 eV.", "A label such as Ba1 counts that element's sites, in the structure's order.", "The formation energy is relative to bcc Ba, rhombohedral Sb and O₂ molecules.", "Our list of phases has no other structure of this formula, so none was compared."], "structure": {"cell": {"a": 5.332, "c": 39.466}, "sites": [["Ba", "4c", 0, 0.5, 0], ["Ba", "4e", 0, 0, 0.0683], ["Ba", "4e", 0, 0, 0.2136], ["Ba", "8g", 0, 0.5, 0.1374], ["Sb", "4e", 0, 0, 0.302], ["Sb", "4e", 0, 0, 0.4321], ["O", "2a", 0, 0, 0], ["O", "4e", 0, 0, 0.1379]], "relaxed_in": "r²SCAN+rVV10", "before_relaxation": {"source": "a calculated one from the Alexandria database", "space_group": "I4/mmm", "cell": {"a": 5.423, "c": 40.023}, "sites": [["Ba", "4c", 0, 0.5, 0], ["Ba", "4e", 0, 0, 0.0687], ["Ba", "4e", 0, 0, 0.2141], ["Ba", "8g", 0, 0.5, 0.1382], ["Sb", "4e", 0, 0, 0.302], ["Sb", "4e", 0, 0, 0.432], ["O", "2a", 0, 0, 0], ["O", "4e", 0, 0, 0.1382]]}}, "values": {"formation_energy_eV_per_atom": -1.806, "energy_above_hull_meV_per_atom": 21, "cohesive_energy_eV_per_atom": 4.28, "band_gap_eV": 0.0, "states_at_fermi_level_per_eV_per_atom": 0.42, "unenhanced_sommerfeld_coefficient_mJ_per_K2_per_mol_of_atoms": 0.98, "density_g_per_cm3": 5.65, "volume_Å3_per_atom": 33.0, "magnetic_order": "none", "formation_energy_with_spin_orbit_eV_per_atom": -1.807, "band_gap_with_spin_orbit_eV": 0.0, "states_at_fermi_level_with_spin_orbit_per_eV_per_atom": 0.42, "dimensions_of_bonding": 3, "is_polar": false, "nearest_neighbours_Å": {"Ba–O": 2.67, "Ba–Sb": 3.49}, "neighbours": {"Ba1": "2 O at 2.67 Å (180° apart), 8 Ba (4 at 3.77 and 4 at 3.79 Å) and 4 Sb at 3.78 Å", "Ba2": "2 O at 2.70 and 2.75 Å (180° apart) and 4 Sb at 3.77 Å", "Ba3": "1 O at 2.99 Å and 5 Sb (1 at 3.49 and 4 at 3.82 Å)", "Ba4": "2 O at 2.67 Å (179° apart), 4 Sb (2 at 3.58 and 2 at 3.83 Å) and 6 Ba (4 at 3.77 and 2 at 3.81 Å)", "Sb1": "9 Ba (1 at 3.49, 4 at 3.58 and 4 at 3.82 Å)", "Sb2": "12 Ba (4 at 3.77, 4 at 3.78 and 4 at 3.83 Å) [cuboctahedron]", "O1": "6 Ba (4 at 2.67 and 2 at 2.70 Å) [OBa₆ octahedron]", "O2": "6 Ba (4 at 2.67, 1 at 2.75 and 1 at 2.99 Å) [OBa₆ octahedron, uneven bonds]"}, "lowest_mixture_of_other_formulas": [{"formula": "Ba4Sb2O", "space_group": "I4mm", "share_of_atoms": 0.824, "formation_energy_eV_per_atom": -1.814, "structure_is_by_analogy": true}, {"formula": "BaO", "space_group": "Fm-3m", "share_of_atoms": 0.118, "formation_energy_eV_per_atom": -2.831, "structure_is_from": "the Materials Project"}, {"formula": "Ba", "share_of_atoms": 0.059}], "energy_above_that_mixture_meV_per_atom": 21}, "notes_on_the_results": {"notes": ["DFT reaches this structure both by itself and after a learned potential has taken the relaxation's first steps. No distortion of lower symmetry was looked for, except any that an order of spins or orbitals brings, so the crystal may be unstable against one.", "No moments survive from a start with parallel spins."], "on_the_method": {"known_error": "On compounds with a large volume per atom in our tests, it missed measured formation enthalpies by 0.06 eV per atom and volumes by 1.7% on average. Its competing phases and elements may have used any of our builds. Put on one zero, their energies agreed within 0.13 meV per atom in nine of ten, but about one magnetic run in fifty ended in another state."}}, "run_times": {"relaxation_and_ground_state": ["The learned potential PET-MAD, first guess at the structure, which DFT may not use (17 atoms): 11 s on 4 vCPUs (AMD EPYC).", "r²SCAN+rVV10 single point, 3 runs (17 atoms): from 15 s (81 k-points, light settings) to 38 s (25 k-points, spin-polarised) on 4 vCPUs (AMD EPYC), summing to 86 s.", "r²SCAN+rVV10 single point, 2 runs (17 atoms): 12 s (81 k-points, spin-polarised, light settings) and 14 s (200 k-points) on 16 vCPUs (AMD EPYC).", "r²SCAN+rVV10 relaxation, 2 runs (17 atoms): 9 s (25 k-points, 4 steps) and 17 s (81 k-points, 6 steps) on 16 vCPUs (AMD EPYC).", "r²SCAN+rVV10 single point with band energies (17 atoms, 81 k-points, bands at 60 k-points): 23 s on 16 vCPUs (AMD EPYC).", "r²SCAN+rVV10 single point with density of states (17 atoms, 49 k-points, 392-point k-mesh for the density of states): 15 s on 16 vCPUs (AMD EPYC).", "r²SCAN+rVV10+SOC single point with density of states (17 atoms, 49 k-points, 392-point k-mesh for the density of states): 49 s on 16 vCPUs (AMD EPYC).", "Together these used 44 vCPU-minutes."]}}